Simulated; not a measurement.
{"formula": "Ca2La2MgTi3O12", "space_group": "P2_1/c", "property": "refractive index and optical absorption", "method": {"name": "r²SCAN by independent particles, moved to HSE06's gap, without excitons, local fields, phonons or spin–orbit coupling", "program": "dft", "known_error": "In our tests on 54 crystals with direct gaps over 1.2 eV, it missed the refractive index measured below the gap by 3% on average, while Abbe numbers were about a quarter too high, and absorption near the edge was often only half the measured."}, "notes": ["r²SCAN misplaces the f levels of La, so the transitions from or to them are unreliable.", "The onsets share the error of HSE06's gap. In our tests on 25 oxides of early transition metals to which it gave 2 to 4 eV, HSE06 missed the measured gap, mostly an edge of absorption, by 0.4 eV on average, and was usually too wide.", "The remaining notes are on the crystal's structure and ground state.", "The gap in r²SCAN is typically 20 to 30% too narrow, by our tests."], "structure": {"cell": {"a": 15.545, "b": 5.456, "c": 5.51, "beta": 90.12}, "sites": [["Ca", "4e", 0.379, 0.007, 0.5423], ["La", "4e", 0.1189, 0.5097, 0.9731], ["Mg", "2a", 0, 0, 0], ["Ti", "2b", 0.5, 0, 0], ["Ti", "4e", 0.2565, 0.0019, 1.0089], ["O", "4e", 0.0172, 0.7063, 0.2061], ["O", "4e", 0.1357, 0.0672, 0.0083], ["O", "4e", 0.2364, 0.718, 0.2147], ["O", "4e", 0.2768, 0.215, 0.2823], ["O", "4e", 0.3786, 0.5797, 0.4787], ["O", "4e", 0.4799, 0.2124, 0.2876]], "relaxed_in": "r²SCAN", "starting_structure": "a calculated one from the Alexandria database"}, "values": {"refractive_index_at_long_wavelengths": 2.19, "electronic_permittivity": 4.79, "refractive_index_at_589_nm": 2.26, "refractive_index_at_589_nm_by_polarisation": {"nearly perpendicular to the ab plane": 2.24, "along b": 2.26, "at 10° from a": 2.29}, "birefringence_at_long_wavelengths": 0.044, "birefringence_at_589_nm": 0.047, "abbe_number": 22, "onset_of_direct_absorption_at_1_per_μm_eV": 3.99, "onset_above_band_gap_eV": 0.48, "onset_of_direct_absorption_at_10_per_μm_eV": 4.35, "direct_absorption_at_589_nm_per_μm": 0, "efficiency_of_an_ideal_solar_cell_0.5_μm_thick_by_direct_absorption_percent": 0.1}, "ground_state": {"method": "r²SCAN", "program": "dft", "energy_above_hull_meV_per_atom": 23, "magnetic_order": "none"}, "notes_on_the_results": {"notes": ["Every transition is moved up by 1.10 eV, which makes the least direct gap 3.51 eV, as in HSE06. That is also its band gap.", "The transition across r²SCAN's least direct gap, at Γ, is forbidden or nearly so: its Kane energy 2|p|²/m is under 0.01 eV. The first transition at that point whose mean Kane energy is 1 eV or more lies 0.84 eV higher.", "Direct absorption that is under 1 per μm, but can still matter in a thick piece, begins at the least direct gap of 3.51 eV.", "Some polarisation reaches 1 per μm at 3.90 eV, and at 4.03 eV all of them do, a spread of 0.13 eV. The first polarisation lies at 22° from a and the last along b, 90° apart.", "Up to 11 eV, the mean ε₂, smoothed by 0.1 eV, has peaks of 6.6 at 5.7 eV and 5.8 at 9.4 eV.", "The remaining notes are on the crystal's structure and ground state.", "Another structure of this formula, one from the Materials Project in space group P1, lies 9 meV per atom below the crystal."]}, "run_times": {"this_property": ["HSE06 single point with band energies (40 atoms, 18 k-points, bands at 6 k-points): 35 s on 16 vCPUs (AMD EPYC).", "r²SCAN single point with independent-particle optics (40 atoms, 40 k-points, 20-point k-mesh for the optics, 365 bands, k·p interpolation between the k-points): 56 s on 16 vCPUs (AMD EPYC).", "r²SCAN single point with independent-particle optics (40 atoms, 40 k-points, 1 k-point for the optics, 152 empty bands): 30 s on 16 vCPUs (Intel Xeon).", "Together these used 32 vCPU-minutes."]}}